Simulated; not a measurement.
{"formula": "Hf3O3N2", "space_group": "Cmcm", "property": "refractive index and optical absorption", "method": {"name": "r²SCAN by independent particles, moved to HSE06's gap, without excitons, local fields, phonons or spin–orbit coupling", "program": "dft", "known_error": "In our tests on 54 crystals with direct gaps over 1.2 eV, it missed the refractive index measured below the gap by 3% on average, while Abbe numbers were about a quarter too high, and absorption near the edge was often only half the measured."}, "notes": ["The remaining notes are on the crystal's structure and ground state.", "The gap in r²SCAN is typically 20 to 30% too narrow, by our tests."], "caution": "The crystal's structure or ground state is in some doubt; see the notes after the results.", "values": {"refractive_index_at_long_wavelengths": 2.19, "electronic_permittivity": 4.78, "refractive_index_at_589_nm": 2.25, "refractive_index_at_589_nm_by_polarisation": {"along a": 2.33, "along b": 2.18, "along c": 2.22}, "birefringence_at_long_wavelengths": 0.134, "birefringence_at_589_nm": 0.159, "abbe_number": 29, "onset_of_direct_absorption_at_1_per_μm_eV": 4.75, "onset_above_band_gap_eV": 0.17, "onset_of_direct_absorption_at_10_per_μm_eV": 4.91, "direct_absorption_at_589_nm_per_μm": 0, "efficiency_of_an_ideal_solar_cell_0.5_μm_thick_by_direct_absorption_percent": 0.0}, "structure": {"cell": {"a": 4.031, "b": 10.51, "c": 10.535}, "sites": [["Hf", "4c", 0, 0.1918, 0.25], ["Hf", "8f", 0, 0.1438, 0.5571], ["O", "4c", 0, 0.7519, 0.25], ["O", "8f", 0, 0.0436, 0.116], ["N", "8f", 0, 0.3008, 0.0789]], "relaxed_in": "r²SCAN", "starting_structure": "a calculated one from the Materials Project"}, "ground_state": {"method": "r²SCAN", "program": "dft", "energy_above_hull_meV_per_atom": 25, "magnetic_order": "none"}, "notes_on_the_results": {"notes": ["Every transition is moved up by 0.86 eV, which makes the least direct gap 4.74 eV, as in HSE06. The band gap in HSE06 is 4.58 eV, and without phonons nothing is absorbed between the two.", "The transition across r²SCAN's least direct gap, at Γ, is allowed: its Kane energy 2|p|²/m is 2.09 eV, as a mean over polarisations (6.3 along a, 0.00 along b and 0.00 along c).", "Some polarisation reaches 1 per μm at 4.74 eV, and at 4.90 eV all of them do, a spread of 0.16 eV. By axis, it is first reached at 4.74 eV along a, 4.90 eV along b and 4.83 eV along c.", "Up to 12 eV, the mean ε₂, smoothed, has peaks of 6.8 at 7.6 eV and 5.6 at 10.7 eV.", "The onsets share the error of HSE06's gap. In our tests on crystals other than halides to which it gave 4 to 6 eV, HSE06 missed 14 measured band gaps by 0.4 eV on average, nearly always too narrow, and 28 edges of absorption by as much, either way.", "The remaining notes are on the crystal's structure and ground state.", "The crystal lies 25 meV per atom above another structure of this formula, one from our own calculations in space group Cmc2_1."]}, "run_times": {"this_property": ["HSE06 single point with band energies (16 atoms, 24 k-points, bands at 3 k-points): 26 s on 16 vCPUs (AMD EPYC).", "r²SCAN single point with independent-particle optics, 2 runs (16 atoms, 80 k-points): 54 s (1 k-point for the optics, 58 empty bands) and 8.6 min (79 empty bands) on 4 vCPUs (AMD EPYC).", "Together these used 45 vCPU-minutes."]}}